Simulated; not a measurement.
{"formula": "FeCo2Pt9", "space_group": "P4/mmm", "property": "electric field gradients and quadrupole couplings", "method": {"name": "r²SCAN", "program": "dft", "known_error": "These runs use the DFT code's usual PAW data, as the ground state did."}, "notes": ["The gradients are for atoms at rest. Vzz is the tensor's principal value of largest size. A coupling is the size of eQVzz/h, for the isotope's tabulated quadrupole moment Q (Stone, IAEA, INDC(NDS)-0833, 2021). A site's number counts its element's sites in the structure's order.", "Spin–orbit coupling is left out, which can move the gradients at and beside Pt. In our tests it moved some heavy elements' by next to nothing, and Bi's in Bi₂Se₃ by over half.", "The gradients are those of the magnetic state, whose order, uneven filling of the orbitals or slight distortion can give a site a gradient or an asymmetry that the structure's symmetry forbids. Where it makes a site's atoms differ, the largest is given. An NQR line leaves out the hyperfine field of that order, which would split it.", "The remaining notes are on the crystal's structure and ground state.", "r²SCAN puts the magnetic metals Cr, Fe and Co too low in energy beside many of their compounds, so one that has been made can seem unstable, most of all where that element is among its competing phases.", "r²SCAN can give a metal moments that are too large, or that the real one lacks, and can choose the wrong order."], "caution": "Some of these results are doubtful; see the notes after them.", "values": {"sites": {"Fe": {"Vzz_1e21_V_per_m2": 0.48, "asymmetry": 0.0}, "Co": {"Vzz_1e21_V_per_m2": 0.52, "asymmetry": 0.0, "isotope": "59Co", "quadrupole_coupling_size_MHz": 5.24, "highest_NQR_line_MHz": 1.12}, "Pt1": {"Vzz_1e21_V_per_m2": -6.19, "asymmetry": 0.0, "Vzz_axis": "along c"}, "Pt2": {"Vzz_1e21_V_per_m2": -5.9, "asymmetry": 0.14, "Vzz_axis": "at right angles to c"}, "Pt3": {"Vzz_1e21_V_per_m2": -5.51, "asymmetry": 0.0, "Vzz_axis": "along c"}, "Pt4": {"Vzz_1e21_V_per_m2": -6.0, "asymmetry": 0.05, "Vzz_axis": "at right angles to c"}}}, "structure": {"cell": {"a": 3.877, "c": 11.628}, "sites": [["Fe", "1a", 0, 0, 0], ["Co", "2g", 0, 0, 0.3349], ["Pt", "1c", 0.5, 0.5, 0], ["Pt", "2e", 0, 0.5, 0.5], ["Pt", "2h", 0.5, 0.5, 0.3333], ["Pt", "4i", 0, 0.5, 0.1663]], "relaxed_in": "r²SCAN", "starting_structure": "a calculated one from the Alexandria database"}, "ground_state": {"method": "r²SCAN", "program": "dft", "energy_above_hull_meV_per_atom": 2, "magnetic_order": "ferromagnetic"}, "notes_on_the_results": {"notes": ["By Löwdin's projections in the DFT code, Pt1's d orbitals hold 9.00 electrons, and dxy + dx²−y² − (dxz + dyz)/2 − dz² is +0.07, with z along the axis of Vzz; Pt2's d orbitals hold 8.99 electrons, and dxy + dx²−y² − (dxz + dyz)/2 − dz² is +0.08, with z along the axis of Vzz; Pt4's d orbitals hold 8.99 electrons, and dxy + dx²−y² − (dxz + dyz)/2 − dz² is +0.07, with z along the axis of Vzz. These counts move charge from anions to cations, so they compare only between sites with like neighbours, and to about 0.03 electron. A positive imbalance makes Vzz more positive, but uneven p orbitals, which aren't counted, often outweigh it.", "The gradient at Pt1, Pt2, Pt3 and Pt4 is what is left of large parts that cancel.", "At Fe and Co, a coarser mesh of k-points may change the gradient by up to a quarter, or by 0.04 × 10²¹ V/m² where it is small.", "We haven't compared a gradient at Pt1, Pt2, Pt3 and Pt4 with measurement, so the known error doesn't cover it."]}, "run_times": {"this_property": ["r²SCAN single point with electric field gradients (12 atoms, 1,024 k-points, spin-polarised): 87 s on 16 vCPUs (Intel Xeon).", "r²SCAN single point with electric field gradients on a coarser k-mesh as a check (12 atoms, 486 k-points, spin-polarised): 2.4 min on 4 vCPUs (Intel Xeon).", "r²SCAN single point (12 atoms, 600 k-points, spin-polarised): 43 s on 16 vCPUs (Intel Xeon).", "Together these used 44 vCPU-minutes."]}}